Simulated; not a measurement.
{"formula": "Ge3Te2Se", "space_group": "P3m1", "property": "infrared spectrum", "method": {"name": "r²SCAN+rVV10, from the harmonic vibrations at Γ and the Born charges, with the response to a field in r²SCAN", "program": "dft", "known_error": "In our tests of r²SCAN on 200 measured infrared and Raman lines of 41 crystals, half of the frequencies were within 1.6% and nine in ten within 7%, soft ones worst, but no intensity was compared with a measurement."}, "notes": ["By symmetry, the optical modes are 5A1 + 5E, seen in both Raman and infrared spectra.", "Only a few kinds of bond are examined in naming a mode's motion, so it may also stretch others.", "The lines are at their harmonic, transverse frequencies. Stability away from Γ wasn't calculated. Intensities are areas, averaged over directions and for a mole of the formula as it's written. A relative one has the largest as 100. Brackets give the direction of the field that is absorbed. Only the main shares of the kinetic energy are given.", "The values leave out spin–orbit coupling.", "The remaining notes are on the crystal's structure and ground state.", "Without spin–orbit coupling, a narrow gap in r²SCAN+rVV10 of a compound of Sb, Te, Hg or Tl can be too wide as well as too narrow.", "With spin–orbit coupling a gap in r²SCAN+rVV10 is usually too narrow, so it needn't be nearer the real one than the gap without."], "caution": "The crystal's structure or ground state is in some doubt; see the notes after the results.", "values": {"infrared_active_lines": 10, "strongest_line_cm-1": 95, "its_intensity_km_per_mol": 3898, "total_intensity_km_per_mol": 4668, "highest_polar_longitudinal_frequency_cm-1": 193, "lines": [{"frequency_cm-1": 55, "symmetry": "E (⊥ c)", "relative_intensity": 0, "raman_active": true, "kinetic_energy": "Ge 50%, Te 45%"}, {"frequency_cm-1": 60, "symmetry": "E (⊥ c)", "relative_intensity": 2, "raman_active": true, "kinetic_energy": "Ge 56%, Te 30%"}, {"frequency_cm-1": 74, "symmetry": "A1 (∥ c)", "relative_intensity": 0, "raman_active": true, "kinetic_energy": "Te 71%, Ge 29%"}, {"frequency_cm-1": 85, "symmetry": "A1 (∥ c)", "relative_intensity": 0, "raman_active": true, "kinetic_energy": "Se 43%, Ge 37%, Te 21%"}, {"frequency_cm-1": 95, "symmetry": "E (⊥ c)", "relative_intensity": 100, "raman_active": true, "kinetic_energy": "Ge 54%, Se 32%", "motion": "stretches Ge–Te and Ge–Se"}, {"frequency_cm-1": 148, "symmetry": "E (⊥ c)", "relative_intensity": 0, "raman_active": true, "kinetic_energy": "Ge 46%, Se 30%, Te 24%"}, {"frequency_cm-1": 149, "symmetry": "E (⊥ c)", "relative_intensity": 0, "raman_active": true, "kinetic_energy": "Ge 54%, Te 42%", "motion": "stretches Ge–Te"}, {"frequency_cm-1": 152, "symmetry": "A1 (∥ c)", "relative_intensity": 17, "raman_active": true, "kinetic_energy": "Ge 60%, Te 25%, Se 15%", "motion": "stretches Ge–Te"}, {"frequency_cm-1": 192, "symmetry": "A1 (∥ c)", "relative_intensity": 0, "raman_active": true, "kinetic_energy": "Ge 68%, Te 21%"}, {"frequency_cm-1": 192, "symmetry": "A1 (∥ c)", "relative_intensity": 0, "raman_active": true, "kinetic_energy": "Ge 67%, Te 17%, Se 15%"}]}, "structure": {"cell": {"a": 4.093, "c": 10.596}, "sites": [["Ge", "1a", 0, 0, 0], ["Ge", "1b", "1/3", "2/3", 0.309], ["Ge", "1c", "2/3", "1/3", 0.6558], ["Te", "1a", 0, 0, 0.4506], ["Te", "1b", "1/3", "2/3", 0.797], ["Se", "1c", "2/3", "1/3", 0.1179]], "relaxed_in": "r²SCAN+rVV10", "starting_structure": "a calculated one from the Open Quantum Materials Database"}, "ground_state": {"method": "r²SCAN+rVV10", "program": "dft", "energy_above_hull_meV_per_atom": 45, "magnetic_order": "none"}, "notes_on_the_results": {"notes": ["The Born charges, as means over directions and each element's atoms, are 4.60 for Ge, −4.33 for Te and −5.15 for Se. A line's dipole needn't follow from the mean Born charges, since their principal values run from 2.79 to 6.00 for Ge, from −5.13 to −2.94 for Te and from −6.13 to −3.20 for Se.", "The remaining notes are on the crystal's structure and ground state.", "Learned potentials relaxed some other structures of this formula and put them higher, and DFT didn't calculate them, so one may still be lower."]}, "run_times": {"this_property": ["r²SCAN+rVV10 finite-difference Γ-point phonons with their ground state (6 atoms, 243 k-points): 34 s on 16 vCPUs (AMD EPYC).", "r²SCAN DFPT permittivity and Born charges with their ground state (6 atoms, 243 k-points, 1,125-point k-mesh for the density and further k-points of its own for the field's response): 3.2 min on 16 vCPUs (AMD EPYC).", "Together these used 60 vCPU-minutes."]}}